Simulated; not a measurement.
{"formula": "PdO2", "space_group": "P4_2/mnm", "property": "magnetic ordering temperature, exchange couplings and magnons", "method": {"name": "r²SCAN linear response, with a classical Monte Carlo", "program": "The DFT code and UppASD 6.0.2", "known_error": "Our tests had too few crystals with such spins to give its error, but a weak ferromagnet's temperature can be over ten times too high."}, "notes": ["These values belong to the calculated collinear order, which may well not be the real one, and another order would have others.", "The spins are turned slightly, with all the electrons free to relax, and the energy is mapped on E = −Σ J e·e over pairs of unit vectors, so a positive J favours parallel spins.", "The response is on a k-mesh of 1,458 points, with 72 empty bands and a smearing of 0.1 eV.", "The Curie–Weiss temperature is much rougher than an ordering temperature, and can have the wrong sign where couplings compete.", "The remaining notes are on the crystal's structure and ground state.", "A real form can lie above another if it is made at high pressure or temperature. DFT can also misrank two forms, as r²SCAN puts rutile above anatase, and hcp Co above bcc.", "Without a U, r²SCAN can turn an insulating oxide or halide with moments into a metal.", "r²SCAN can give a metal moments that are too large, or that the real one lacks, and can choose the wrong order."], "caution": "Some of these results are doubtful; see the notes after them.", "structure": {"cell": {"a": 4.523, "c": 3.137}, "sites": [["Pd", "2a", 0, 0, 0], ["O", "4f", 0.3081, 0.3081, 0]], "relaxed_in": "r²SCAN", "starting_structure": "a calculated one from the Materials Project"}, "values": {"curie_temperature_K": null}, "ground_state": {"method": "r²SCAN", "program": "dft", "energy_above_hull_meV_per_atom": 47, "magnetic_order": "ferromagnetic", "kind_of_order_is_decided_in_this_method": false}, "notes_on_the_results": {"notes": ["None of the figures below is given as a value, since its spins lie on molecules or small clusters, whose atoms turn together, and the model takes each atom for a spin of its own.", "An oxide or a halide without a gap is often a false metal, whose couplings can be far from the real crystal's.", "In this calculation it is a metal. Its spins are Pd 0.08 and O 0.06 μB, within atomic spheres.", "The chief couplings in meV, each with the first atom's number of such neighbours: Pd–O +0.13 (2 at 1.97 Å), +0.09 (4 at 1.99 Å), +0.07 (4 at 4.86 Å); O–O −0.03 (1 at 2.46 Å), 0.00 (8 at 2.80 Å), +0.01 (2 at 3.14 Å), +0.14 (2 at 3.98 Å); Pd–Pd +0.26 (2 at 3.14 Å), +0.10 (8 at 3.56 Å). They are chosen by strength, number and nearness, and the strongest left out is O–O +0.15 (1 at 3.94 Å).", "All of one atom's couplings add up to: Pd +2.30, O +1.20 meV. The model fades them out between 7 and 14 Å, and each sum is of the faded ones, though the chief couplings are given whole.", "In the model this order is stable against every small turn, so no spiral, canting or other order lies lower.", "In a classical Monte Carlo (UppASD) it orders at 5.5 K, against 6.8 K in mean field. Moments this small change their size as they turn, which the model leaves out, so the temperatures may be wrong by a factor of two or more. The Curie–Weiss temperature is +6.5 K.", "Magnons, by UppASD's linear spin-wave theory without anisotropy: their band is 76 meV wide, and the stiffness D of ħω = Dq² is 164 meV Å². That is an exchange stiffness A of 0.20 pJ/m. The stiffness is for the crystal's own net moment, which is 0.52 times the sum of the model's spins. The higher magnons would be broadened by the electrons' spin flips.", "The remaining notes are on the crystal's structure and ground state.", "The crystal lies 47 meV per atom above another structure of this formula, one built by analogy with a form of PtO₂, in space group Pnnm.", "The magnetic order is undecided, since the lowest states are too close to rank with confidence."]}, "run_times": {"this_property": ["r²SCAN single point (6 atoms, 216 k-points, spin-polarised, light settings): 6 s on 4 vCPUs (Intel Xeon).", "r²SCAN single point with exchange couplings (6 atoms, 1,458 k-points, spin-polarised): 14 min on 16 vCPUs (AMD EPYC).", "UppASD, classical Heisenberg Monte Carlo temperature scan with the model's ground state and spin waves (6 spins and 3,212 couplings per cell, supercells of some thousands of spins): 36 s on 16 vCPUs (AMD EPYC).", "Together these used 4.0 vCPU-hours."]}}